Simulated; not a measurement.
{"step": "Mo(NH2)(HF)F3* → Mo(NH2)F3* + HF*", "face": "β-Mo₂N(001)", "about": "Part of a network of reactions for the thermal atomic layer deposition of Mo2N on itself. The slab was cut from the crystal at rev-vdW-DF2's lattice (a = 4.244, c = 7.987 Å), and is 10.3 Å thick, with its lowest 67% of atoms held and Mo and N outermost. In rev-vdW-DF2 it had the lowest surface energy of 12 endings with the film's own formula, of 8 low-index faces that aren't polar, each in its smallest cell. In rev-vdW-DF2's tests of this slab with Cl, CO and an adatom, a finer k-mesh than the energies' moved an energy of adsorption by up to 0.03 eV (1.3%), a wider cell (where the site was the same) by 0.01 eV (0.4%), and more held layers by 0.01 eV (0.6%), where the percentages are of those energies' mean size. In rev-vdW-DF2 3.5% of the bulk crystal's phonon modes are imaginary, down to 125i cm⁻¹, so it may distort, though this slab didn't. By that functional's static energies this ending would take up more N wherever the film is stable, so a lone fragment here binds to a face that would probably be partly covered. Vibrations are taken on a rigid slab, so by the reduced mass the stretch of a bond to one of its N, other than H's, can be a quarter or more too low. The film is taken to be this form of the crystal, though it may grow in another, or be amorphous.", "method": "Plane-wave PAW DFT in our DFT code. rev-vdW-DF2 made the structures and vibrations, from starts that learned potentials proposed, and r²SCAN+rVV10, optB88-vdW and RPBE are single points on those structures. optB88-vdW is close kin to rev-vdW-DF2, so their agreement shows little, and RPBE has no dispersion, so it binds large fragments too weakly. A star marks what is adsorbed. Each fragment is alone in its cell on a clean face, where a film that grows is crowded and rough. Energies are electronic, with no zero-point energy unless they say so. The slab is Mo72N36, with its lowest 72 atoms held, in a cell of 1.08 nm² by 27.5 Å, with a dipole correction. Its k-mesh is 2×2 shifted for structures and 3×3 shifted for energies, which are extrapolated from a Gaussian smearing of 0.2 eV. Each energy had a search for lower electronic states. rev-vdW-DF2's also tested for a magnet, and the other methods have spin only where it found one. Wavenumbers are with the slab held still, so by the reduced mass the stretch of a bond to one of its atoms is too low, by up to about half where that atom is much the lighter. Reactants and products are each at their lowest found, and apart, from runs that aren't among those timed here. Atoms count as bonded within 1.22 times the sum of their covalent radii plus 0.1 Å, and hollows of different stacking aren't told apart.", "search": "The learned potential PET-MAD began 18 scans and 40 guesses with the bonds half made, and refined the lowest, which it also tried at 24 other places. Another learned potential climbed from 32 copies of the lowest tops. DFT tried 4 of the lowest paths, and a lower one may exist. Moves between sites and conformers are taken to be faster than the step. One calculator jumped between all these structures, which is the likely cause of any warning on its trajectory's energy.", "known_errors": ["Against 15 barriers of small molecules on Ru, Rh, Ir and NiAl, derived from measurements (three are those of functionals that match molecular beams, one of them RPBE), the mean absolute error was 0.41 eV (46% of the mean size) in rev-vdW-DF2, 0.50 (55%) in r²SCAN+rVV10, 0.35 (39%) in optB88-vdW and 0.16 (18%) in RPBE. On average rev-vdW-DF2 put the 7 from the gas 0.56 eV (77%) too low, the 5 splittings on the surface 0.29 eV (31%) too low and the 3 recombinations 0.28 eV (22%) too high. In rev-vdW-DF2, 29 differences between them of over 0.2 eV (0.87 on average) were 58% off, and 86% had the right sign. So rev-vdW-DF2 missed our pass mark (0.2 eV and 25%, with differences under 50% off and 85% right in sign). RPBE met it. Trends between faces are barely tested. No measured case had a halogen, a precursor or a large ligand, or was on Mo or a silicide.", "In all 26 whole reactions that were checked against tabulated enthalpies (of metal halides, carbonyls and RuO₄), all four methods put the way from the gaseous precursor to the film too far uphill, by a mean 1.6 to 1.9 eV a molecule (47% to 57% of the mean size). Their spread doesn't show this error, and how it's shared among the steps is unknown.", "A random 162 steps were searched again on PET-MAD alone, about three times as hard and from another seed. In rev-vdW-DF2 its top was over 0.1 eV lower (about 14% of a typical barrier) in 24, and that much higher in 11. Only 10 of the lower ones were converged saddles that lead to the products, and those were at most 0.5 eV lower.", "As a test of the program alone, VASP made r²SCAN+rVV10 single points on the same structures for 1099 steps of smaller fragments without spin. Its barriers differed from our DFT code's by a mean 0.004 eV (0.6% of their mean size), and by at most 0.03."], "outcome": "The top is a saddle that was converged on DFT's forces, with a negative curvature along its mode. DFT relaxations from its two sides gave the structures before and after it. Those could stop at 0.05 eV/Å, so either may be a shelf and no true minimum.", "top_above_the_reactants_eV": {"rev-vdW-DF2": 0.13, "r²SCAN+rVV10": 0.21, "optB88-vdW": 0.13, "RPBE": -0.01, "range": "0.22 eV, 183% of their mean size (0.08 eV without RPBE)"}, "reaction_energy_eV": {"rev-vdW-DF2": -0.09, "r²SCAN+rVV10": -0.05, "optB88-vdW": -0.07, "RPBE": 0.01, "range": "0.10 eV, of values near zero (0.04 eV without RPBE)", "signs": "too near zero to tell"}, "rates": {"about": "By transition-state theory, at kT/h over the highest in free energy of the top and the two sides, with no tunnelling, diffusion or count of equivalent paths. Where two fragments meet, a constant is per site, and is to be multiplied by both coverages. The adsorbate's atoms vibrate harmonically on a rigid slab, with imaginary modes and those under 50 cm⁻¹ raised to that, which understates the entropy of what is loosely bound.", "°C": [200, 300, 400], "forward": {"rev-vdW-DF2_zero_point_change_to_the_top_eV": -0.01, "rev-vdW-DF2_prefactor_over_the_top_at_300_°C_per_s": "4.2e+12", "log10_rate_constant_per_s": {"rev-vdW-DF2": [11.3, 11.6, 11.7], "r²SCAN+rVV10": [10.4, 10.8, 11.1], "optB88-vdW": [11.3, 11.6, 11.7], "RPBE": [12.7, 12.7, 12.7], "range": [2.3, 1.9, 1.6], "range_without_RPBE": [0.9, 0.8, 0.6]}}, "backward": {"rev-vdW-DF2_zero_point_change_to_the_top_eV": 0.05, "rev-vdW-DF2_prefactor_over_the_top_at_300_°C_per_s": "4.8e+12", "log10_rate_constant_per_s": {"rev-vdW-DF2": [9.8, 10.3, 10.7], "r²SCAN+rVV10": [9.4, 9.9, 10.4], "optB88-vdW": [10.0, 10.5, 10.8], "RPBE": [12.3, 12.4, 12.4], "range": [2.9, 2.5, 2.0], "range_without_RPBE": [0.6, 0.6, 0.4]}}}, "in_rev-vdW-DF2": {"apart": {"Mo(NH2)(HF)F3*": "Mo to 4 Mo; F to 1 Mo (×3); N to 1 Mo", "Mo(NH2)F3*": "Mo to 4 Mo; F to 1 Mo (×3); N to 1 Mo", "HF*": "F to 1 Mo"}, "along_the_path": {"before": {"eV_against_the_top_on_the_structures_mesh": -0.13, "parting_Mo1–F2_Å": 2.47, "bonded": "Mo to 4 Mo; F to 1 Mo (×3); N to 1 Mo"}, "top": {"eV_against_the_top_on_the_structures_mesh": 0.0, "parting_Mo1–F2_Å": 3.49, "bonded": "Mo to 4 Mo; F to 1 Mo (×3); N to 1 Mo"}, "after": {"eV_against_the_top_on_the_structures_mesh": -0.51, "parting_Mo1–F2_Å": 4.34, "bonded": "Mo to 4 Mo; F to 1 Mo (×4); N to 1 Mo"}}, "at_the_top": {"bonds_to_the_slab_Å": {"Mo1–Mo(s)": [2.76, 2.76, 2.81, 2.87], "F4–Mo(s)": [2.11], "F5–Mo(s)": [2.16], "F6–Mo(s)": [2.12], "N7–Mo(s)": [2.15]}, "own_bonds_Å": {"F2–H3": 0.95, "Mo1–F4": 2.04, "Mo1–F5": 2.08, "Mo1–F6": 2.04, "Mo1–N7": 2.06, "N7–H8": 1.03, "N7–H9": 1.03}, "bader_charge_e": -1.23, "bader_charges_e": {"Mo1": 1.3, "F2": -0.73, "H3": 0.71, "F4": -0.68, "F5": -0.71, "F6": -0.69, "N7": -1.16, "H8": 0.37, "H9": 0.37}, "work_function_eV": {"clean": 4.15, "with_it": 4.66}, "d_band_centre_of_the_bonded_atoms_when_clean_eV": -0.3, "moment_of_the_cell_μB": 0.96, "largest_move_of_a_slab_atom_Å": 0.1, "wavenumbers_cm-1": "32i 25 101 103 123 146 186 201 205 208 313 315 325 384 432 466 483 510 552 619 648 744 749 1492 3321 3400 3655", "structure_Å": "Mo1 0.00 0.00 1.65; F2 0.83 2.09 4.32; H3 1.20 2.07 3.44; F4 -1.42 1.44 1.90; F5 1.47 1.45 1.87; F6 1.43 -1.43 1.91; N7 -1.45 -1.44 1.91; H8 -2.33 -1.13 2.34; H9 -1.16 -2.32 2.34; Mo(s) 1.50 1.50 -0.28; Mo(s) -1.48 -1.47 -0.24; Mo(s) 1.44 -1.45 -0.21; Mo(s) -1.43 1.45 -0.21"}}, "doubts": ["Some of these results are doubtful; see the notes after them."], "notes_on_the_results": {"doubts": ["Mo(NH2)(HF)F3* has a moment in r²SCAN+rVV10 that differs from rev-vdW-DF2's by over 2 μB, so that energy may include the slab's own magnetism.", "Mo(NH2)F3* has a moment in r²SCAN+rVV10 that differs from rev-vdW-DF2's by over 2 μB, so that energy may include the slab's own magnetism.", "The top has a moment in r²SCAN+rVV10 that differs from rev-vdW-DF2's by over 2 μB, so that energy may include the slab's own magnetism.", "The minimum just after the top lies 0.30 eV below the products apart, so the way back from there is that much higher."]}, "run_times": ["a search for a fragment's poses with the learned potential PET-MAD (117 atoms): 1,418 s on 16 vCPUs (AMD EPYC).", "a search for a step's saddles with the learned potential PET-MAD (117 atoms): 1,107 s on 16 vCPUs (Intel Xeon).", "rev-vdW-DF2 search for a saddle and its ends in our DFT code, with the learned potential PET-MAD choosing the steps, 2 runs (117 atoms): 2,871 to 3,899 s each on 16 vCPUs (AMD EPYC, Intel Xeon).", "rev-vdW-DF2 relaxation of a slab in our DFT code (108 atoms): 56 s on 16 vCPUs (AMD EPYC).", "rev-vdW-DF2 single point on a slab in our DFT code, with a search for lower electronic states, 2 runs (108 atoms): 31 to 1,487 s each on 16 vCPUs (AMD EPYC, Intel Xeon).", "r²SCAN+rVV10 single point on a slab in our DFT code, with a search for lower electronic states (108 atoms): 227 s on 16 vCPUs (AMD EPYC).", "optB88-vdW single point on a slab in our DFT code, with a search for lower electronic states (108 atoms): 95 s on 16 vCPUs (Intel Xeon).", "RPBE single point on a slab in our DFT code, with a search for lower electronic states (108 atoms): 122 s on 16 vCPUs (Intel Xeon).", "searches for saddles and their ends with a learned potential, and not DFT (117 atoms): 45 s on one shared H100.", "rev-vdW-DF2 single point on a slab in our DFT code, with a search for lower electronic states (117 atoms): 247 s on 32 vCPUs (AMD EPYC).", "r²SCAN+rVV10 single point on a slab in our DFT code, with a search for lower electronic states (117 atoms): 575 s on 32 vCPUs (AMD EPYC).", "optB88-vdW single point on a slab in our DFT code, with a search for lower electronic states (117 atoms): 244 s on 32 vCPUs (AMD EPYC).", "RPBE single point on a slab in our DFT code, with a search for lower electronic states (117 atoms): 234 s on 32 vCPUs (AMD EPYC).", "rev-vdW-DF2 force constants of an adsorbate by finite differences in our DFT code, 2 runs (117 atoms): 975 to 2,173 s each on 16 vCPUs (AMD EPYC, Intel Xeon)."]}